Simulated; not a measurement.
{"formula": "Ba2LaOsO6", "space_group": "Fm-3m", "property": "relaxed structure and formation energy", "method": {"name": "r²SCAN", "program": "dft", "known_error": "On oxides and halides in our tests, it missed measured formation enthalpies by 0.07 eV per atom and volumes by 1% on average. Its competing phases and elements may have used any of our builds. Put on one zero, their energies agreed within 0.13 meV per atom in nine of ten, but about one magnetic run in fifty ended in another state."}, "notes": ["A learned potential took the relaxation's first steps, and DFT finished it. No distortion of lower symmetry was looked for, except any that an order of spins or orbitals brings, so the crystal may be unstable against one.", "The values with spin–orbit coupling rest on a further run, with no atom moved and the spins started along c. All the others leave it out.", "The hull is built from a list of measured and predicted phases of these elements, in the same method. Most of those were relaxed by a learned potential and then loosely by DFT, which in a few left the potential's cell as it was.", "In our tests the cohesive energies of 22 transition metals missed by 0.4 eV per atom on average, and a compound carries its elements' errors in proportion.", "The formation energy is relative to bcc Ba, double hcp La, hcp Os and O₂ molecules.", "Its gap is called direct or indirect in the zone of the magnetic cell, which is twice as large as the crystal's primitive cell and folds its bands.", "The magnetic orders were compared without spin–orbit coupling, which is strong on Os, and can change which is lowest.", "r²SCAN can choose the wrong magnetic order, or give one to a crystal that really has none."], "caution": "Some of these results are doubtful; see the notes after them.", "structure": {"cell": {"a": 8.602}, "sites": [["Ba", "8c", 0.25, 0.25, 0.25], ["La", "4a", 0, 0, 0], ["Os", "4b", 0.5, 0.5, 0.5], ["O", "24e", 0.2722, 0, 0]], "relaxed_in": "r²SCAN", "before_relaxation": {"source": "a calculated one from the Open Quantum Materials Database", "space_group": "Fm-3m", "cell": {"a": 8.609}, "sites": [["Ba", "8c", 0.25, 0.25, 0.25], ["La", "4a", 0, 0, 0], ["Os", "4b", 0.5, 0.5, 0.5], ["O", "24e", 0.2706, 0, 0]]}}, "values": {"formation_energy_eV_per_atom": -2.672, "energy_above_hull_meV_per_atom": 6, "cohesive_energy_eV_per_atom": 5.99, "band_gap_eV": 0.81, "gap_is_direct": false, "least_direct_gap_eV": 1.08, "density_g_per_cm3": 7.3, "volume_Å3_per_atom": 15.91, "magnetic_order": "antiferromagnetic", "kind_of_order_is_decided_in_this_method": true, "net_moment_μB_per_formula_unit": 0.0, "formation_energy_with_spin_orbit_eV_per_atom": -2.673, "band_gap_with_spin_orbit_eV": 0.82, "dimensions_of_bonding": 3, "is_polar": false, "nearest_neighbours_Å": {"Os–O": 1.96, "La–O": 2.34, "Ba–O": 3.05}, "neighbours": {"Ba": "12 O at 3.05 Å [BaO₁₂ cuboctahedron]", "La": "6 O at 2.34 Å [LaO₆ octahedron]", "Os": "6 O at 1.96 Å [OsO₆ octahedron]", "O": "1 Os at 1.96 Å, 1 La at 2.34 Å and 4 Ba at 3.05 Å"}, "shortest_distances_of_other_pairs_Å": {"Ba–La": 3.72, "Ba–Os": 3.72}, "lowest_mixture_of_other_formulas": [{"formula": "Ba5Os2O10", "space_group": "Cc", "share_of_atoms": 0.637, "formation_energy_eV_per_atom": -2.366, "structure_is_by_analogy": true}, {"formula": "BaLa2OsO7", "space_group": "P2_1/c", "share_of_atoms": 0.138, "formation_energy_eV_per_atom": -2.79, "structure_is_by_analogy": true}, {"formula": "La2O3", "space_group": "P-3m1", "share_of_atoms": 0.125, "formation_energy_eV_per_atom": -3.683, "structure_is_from": "the Materials Project"}, {"formula": "La2OsO5", "space_group": "I4/m", "share_of_atoms": 0.1, "formation_energy_eV_per_atom": -2.839, "structure_is_by_analogy": true}], "energy_above_that_mixture_meV_per_atom": -35}, "notes_on_the_results": {"notes": ["Through its 12 O, Ba shares faces with 6 Ba, 4 La and 4 Os, and corners with 12 Ba. Through its 6 O, La shares faces with 8 Ba, and corners with 6 Os. Through its 6 O, Os shares faces with 8 Ba, and corners with 6 La.", "The crystal lies 6 meV per atom above another structure of this formula, one from our own calculations in space group C2/m. That structure has a formation energy of −2.677 eV per atom and 15.8 Å³ per atom, and is listed with 10 atoms in its primitive cell. On its own mesh of k-points, that structure's gap is 1.0 eV in r²SCAN (a full calculation may find another magnetic order, and a gap that differs by about 1 eV).", "The relaxed crystal is itself among the listed phases, one built by analogy with a form of Ba₂SmOsO₆.", "Without a U, the gap in r²SCAN of a compound with moments on an open d shell can be several times too narrow."]}, "run_times": {"relaxation_and_ground_state": ["The learned potential PET-MAD, first guess at the structure, which DFT may not use (10 atoms): 13 s on 4 vCPUs (Intel Xeon).", "r²SCAN single point, 9 runs: from 8 s (10 atoms, 5×5×5 k-mesh, light settings) to 42 s (20 atoms, 108 k-points, spin-polarised) on 4 vCPUs (Intel Xeon), summing to 3.2 min.", "r²SCAN relaxation (10 atoms, 5×5×5 k-mesh, spin-polarised, 5 steps): 19 s on 4 vCPUs (Intel Xeon).", "r²SCAN relaxation (20 atoms, 64 k-points, spin-polarised, 4 steps): 19 s on 16 vCPUs (Intel Xeon).", "r²SCAN single point with band energies, 2 runs (20 atoms, 108 k-points, spin-polarised): 11 s (bands at 12 k-points) and 12 s (bands at 67 k-points) on 16 vCPUs.", "r²SCAN single point with band energies (20 atoms, 36 k-points, bands at 11 k-points, spin-polarised): 40 s on 4 vCPUs (Intel Xeon).", "r²SCAN+SOC single point with band energies (20 atoms, 36 k-points, bands at 11 k-points): 43 s on 16 vCPUs (Intel Xeon).", "Together these used 40 vCPU-minutes."]}}